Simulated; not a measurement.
{"title": "A matched pair for the selective deposition of Mo: MoO₂Cl₂, with AcOH as the inhibitor, on Mo(110) and on ZrO₂", "precursor": "MoO₂Cl₂ [dichlorodioxomolybdenum]", "inhibitor": "AcOH [acetic acid]", "co-reactant": "H₂ [hydrogen]", "series": ["Selective deposition: MoO₂Cl₂ [dichlorodioxomolybdenum], after each inhibitor, on two surfaces. The first is bare Mo(110), and the second is hydroxylated monoclinic ZrO₂(-111), with 4.5 bridging OH per nm²", "Selective deposition: MoO₂Cl₂ [dichlorodioxomolybdenum], after AcOH [acetic acid], on two surfaces. The first is bare Mo(110), and the second is each member in turn"], "method": "Plane-wave PAW DFT, on periodic slabs. Learned potentials quenched any glass and proposed the poses and paths, and r²SCAN+rVV10 refined the lowest, so it gives the structures, bond lengths and charges. The other functionals' energies are single points on those structures, with hybrids only where the slab has a gap. A lower pose or path may exist, and only a few sorts of first reaction were searched. On a layer those were up to three sorts at what is left of the surface, and one attack on the inhibitor.", "known_errors": "Such calculations failed our test of whether they predict a measured selectivity. A kinetic rule, which we fixed beforehand, turned their energies into a call of growth on one surface, on the other, or with no selectivity. It was right for 22 of 50 published cases (44%), where always saying “no selectivity” is right for 25. Of the 25 selective cases it got 6 and had 3 backwards, and it called 9 of the other 25 selective. Where all the functionals agreed it was right for 19 of 38. On 24 further cases it got 11, as does that same guess. This tests the slabs, the energies and that rule together, and says nothing of any one energy's accuracy. The simpler comparisons of rates that are given here weren't tested themselves, and neither they nor the methods' agreement should be read as a forecast of whether or where a film grows. Each surface is one small, ideal patch, which is taken to stay as it is. A rate is that of the most reactive site that was found, however scarce, so a face with few such sites can seem as reactive as one with many. Steps, grain boundaries, dirt, later reactions, the precursor's decomposition in the gas and the growth of nuclei are left out, so a ratio of first steps' rates isn't a film's selectivity. This method's transition states missed our check against measurements: r²SCAN+rVV10 put 18 of 19, mostly of small molecules on silicon and metals, lower against the gas than experiments do, and was off by 0.38 eV on average (76% of their mean size, or 3.7 decades in a rate at 250 °C), and rev-vdW-DF2 by 0.30 eV (59%). A second check judged r²SCAN+rVV10's mean errors by pass marks that we fixed beforehand. Its measurements are mostly of small molecules, and its desorptions mostly of weakly bound ones, near 200 K. The 55 free-energy barriers to desorption from metals were 22% off, mostly too high, which passes, but is no better than guessing one value for all (rev-vdW-DF2 was 30% off, mostly too low, and misses). Without Au and Ag r²SCAN+rVV10's error is 32%, which would miss. The 31 on bare oxides and graphite were 18% off, which passes (rev-vdW-DF2 was 29% off, and misses). The 20 prefactors of desorption were 1.5 decades off, mostly too high, which only just passes, but is no better than guessing one value for all. The 16 free-energy barriers to a first reaction on metals were 26% off, mostly too low, which misses (rev-vdW-DF2 was 26% off, mostly too low, and misses). The 14 free-energy barriers to a layer's decomposition on metals were 51% off, mostly too high, which misses, and is no better than guessing one value for all (rev-vdW-DF2 was 50% off, and misses). The worst was four times too high, in a perfect layer that left its fragments no free site, and 3 more layers gave no value. The 10 chances that a precursor reacts at a collision were 4.2 decades off, too high in 8, which misses, and is no better than guessing one value for all (rev-vdW-DF2 was 4.0 decades off, too high in 8, and misses). About half of those references are our estimates from the dose that saturates a face, whereas the calculation is for its best site. The 12 chances that H₂ or CH₄ reacts at a collision with a metal were 1.6 decades off, too high in 12, which passes (rev-vdW-DF2 was 1.0 decades off, too high in 10, and passes). The 43 full layers' densities were 27% off, which misses. On metals the outcome was right for 42 of 43 molecules that react on heating, and 18 of 27 that leave whole, which misses. Another 5 of its slowest cases hadn't ended. No rate was checked for a precursor of Mo, Ru or Hf, on a native oxide, or for any precursor on a layer.", "definitions": "Energies are electronic ones, in eV, with no zero-point term. A binding energy, a top and a reaction energy count from the surface and the molecule apart, and are negative where they lie lower. A reaction's top is its highest saddle, or what stands in for one, and its products may lie higher still. Its barrier is that top above the whole molecule's bound state, as it's given. No barrier was searched between that state and the gas or a path's start, so the desorption barrier is taken as the binding's size. A reaction's values are those of the site where its path was followed, and its product may lie lower at another. A table of the fastest reaction's rates takes each method's own fastest at each temperature. But on a layer each reaction's way in from the gas was followed too, and gives the top where it's the harder step. A layer's loss counts from the intact layer, with any co-reactant apart. It's that of one of the better-held molecules, so a weaker one may go sooner, and the last ones later. A method that has no value for it is given r²SCAN+rVV10's in the fates. Those and the uptakes are a freshly dosed layer's, before any co-reactant. A star marks what is bound to the surface, and ·H a molecule or ligand that has taken up a hydrogen.", "rates": {"about": "Rates are by transition-state theory, from each named method's energies on r²SCAN+rVV10's structures, with a value for each temperature. The spread is the range of the methods' logarithms. rev-vdW-DF2 and optB88-vdW are close kin, so their agreement shows little. Gases are ideal, with their translation, rigid rotation, symmetry number and spin. Calculated vibrations are r²SCAN+rVV10's harmonic ones, of the whole molecule and of the surface's light atoms that it engages. A small imaginary one counts as real, and any under 50 cm⁻¹ is raised to that. Vibrations from the clean face are r²SCAN+rVV10's harmonic ones for the same sort of state without the inhibitor, so they leave out any entropy that crowding takes. Estimated vibrations come from a rule of ours, which turns a gas's rigid motions into soft vibrations and is fitted to calculated ones, so their prefactors are only typical ones. On 919 calculated states, most of them outside that fit, it misses the free energy's thermal part by 12% on average (about 13-fold in a rate at 280 °C), and by far more with bulky ligands, so it's shifted to match a like calculated state where there is one. Every site is taken to cover 0.2 nm², to match the calculated one, to ignore its neighbours and to trap each molecule that strikes it while it's empty. Desorption follows from that by detailed balance. “At once” marks a constant over kT/h, about 10¹³ s⁻¹, where this theory fails and no spread is given. A reaction's rate is how fast an unreacted site is converted for good, if that were its only reaction. A product can fall back until its by-product leaves, or until a further step uses it up, which is assumed to take a second. Only the time that a site spends unreacted is counted, so a rate can exceed that step's. A reaction with no barrier, whose product lies below the bound molecule, is taken straight from the gas, with no wait as that molecule, so its rate is an upper limit. A layer's group that leaves as a molecule counts as lost only once it's in the gas. An H atom that splits off an arriving molecule on a metal is assumed not to return. The rate includes the wait for a molecule, so it can't exceed the collisions, and methods that all reach that limit may still differ on the barrier. Tunnelling, other conformers and a weakly bound molecule's free gliding are left out, so the spread isn't the whole error. These are single steps on an ideal face, and not rates of growth.", "celsius": [250, 400, 550], "pressures_Pa": {"precursor": 10, "inhibitor": 100, "co-reactant": 100}}, "surfaces": {"Mo(110)": {"is": "bare Mo(110)", "work_function_eV": {"r²SCAN+rVV10": 4.74}}, "ZrO₂": {"is": "hydroxylated monoclinic ZrO₂(-111), with 4.5 bridging OH per nm²", "note": "Every OH bridges two Zr, whereas half of those on the like face of HfO₂ are terminal, so the two differ in their sites as well as their cation.", "slab's_band_edges_from_the_vacuum_eV": {"r²SCAN+rVV10": {"highest_filled": -6.52, "lowest_empty": -2.09}, "HSE06-D3(BJ)": {"highest_filled": -7.22, "lowest_empty": -1.67}}}}, "precursor_on_the_clean_surfaces": {"Mo(110)": {"cell": "1.12 nm², 64 atoms before the gas, 3×3 k-points and 540 eV", "doubts": ["Some of these results are doubtful; see the notes after them."], "whole_molecule": {"held_by": "4 bonds between its Mo and the face's Mo, 4 bonds between its O and the face's Mo and 5 bonds between its Cl and the face's Mo", "shortest_distances_Å": {"its Mo to the face's Mo": 2.39, "its O to the face's Mo": 1.91, "its Cl to the face's Mo": 2.51}, "its_most_stretched_bond": "Mo–Cl, by 27%", "bader_charge_of_the_bound_molecule_e": -2.42, "binding_energy_eV": {"r²SCAN+rVV10": -5.06, "rev-vdW-DF2": -4.54, "optB88-vdW": -4.52, "spread": "0.54 eV (11%)"}, "vibrations": "calculated", "desorption": {"log10_prefactor_per_second_at_400_C": 17.6, "log10_rate_constant_per_second": {"r²SCAN+rVV10": [-30.1, -19.5, -12.7], "rev-vdW-DF2": [-25.1, -15.5, -9.5], "optB88-vdW": [-24.9, -15.4, -9.4], "spread": [5.2, 4.1, 3.3]}}}, "fastest_reaction_by_r²SCAN+rVV10_at_400_C": {"equation": "MoO₂Cl₂ → MoO₂Cl* + Cl*", "doubts": ["Some of these results are doubtful; see the notes after them."], "sort": "scission of its Mo–Cl bond", "bader_charge_of_the_gas's_atoms_at_its_end_e": -2.71, "vibrations": "calculated", "notes_on_the_results": {"doubts": ["No barrier was found on the path to its product, so its rate is an upper limit.", "Its reaction energy is that of a lower form of the product, to which no way was calculated."]}}, "log10_rate_of_the_fastest_reaction_per_site_per_second": {"r²SCAN+rVV10": [4.2, 4.2, 4.1], "rev-vdW-DF2": [4.2, 4.2, 4.1], "optB88-vdW": [4.2, 4.2, 4.1], "spread": [0.0, 0.0, 0.0]}, "other_reactions": [{"equation": "MoO₂Cl₂ → MoOCl* + O* + Cl*, in which further bonds part too", "doubts": ["Some of these results are doubtful; see the notes after them."], "notes_on_the_results": {"doubts": ["Another proposed path, which might be lower, came to nothing in DFT.", "One of its bonds parts where no saddle was located, so its saddle is that of another stage.", "Bonds other than its own changed too, and the energies include that."]}}], "notes_on_the_results": {"doubts": ["The bound molecule has a bond far longer than in the gas (Mo–Cl, by 27%), so it's only loosely called whole.", "The single point of the bound molecule has a force of 0.18 eV/Å, where the run that made its structure had 0.02. That run had no spin, and the single point has moments."]}}, "ZrO₂": {"cell": "1.33 nm², 126 atoms before the gas, 1×1 k-points and 540 eV", "doubts": ["Some of these results are doubtful; see the notes after them."], "whole_molecule": {"held_by": "2 bonds between its Mo and the face's O, 1 bond between its O and the face's Zr, 1 bond between its Cl and the face's Zr, 1 hydrogen bond between its O and the face's H and 1 hydrogen bond between its Cl and the face's H", "shortest_distances_Å": {"its Mo to the face's O": 2.0, "its O to the face's Zr": 2.25, "its Cl to the face's Zr": 2.89}, "its_most_stretched_bond": "Mo–Cl, by 14%", "bader_charge_of_the_bound_molecule_e": -0.31, "binding_energy_eV": {"r²SCAN+rVV10": -2.68, "rev-vdW-DF2": -2.22, "optB88-vdW": -2.38, "HSE06-D3(BJ)": -2.89, "ωB97M-V": -2.69, "spread": "0.67 eV (25%)"}, "vibrations": "calculated", "desorption": {"log10_prefactor_per_second_at_400_C": 17.7, "log10_rate_constant_per_second": {"r²SCAN+rVV10": [-6.8, -1.3, 2.1], "rev-vdW-DF2": [-2.5, 2.1, 4.9], "optB88-vdW": [-4.0, 0.9, 3.9], "HSE06-D3(BJ)": [-8.9, -2.9, 0.8], "ωB97M-V": [-6.9, -1.4, 2.1], "spread": [6.4, 5.0, 4.1]}}}, "fastest_reaction_by_r²SCAN+rVV10_at_400_C": {"equation": "O–H* + MoO₂Cl₂ → O–MoO₂Cl* + HCl", "doubts": ["Some of these results are doubtful; see the notes after them."], "sort": "exchange of its Cl with the face's O–H", "lengths_at_its_top_Å": {"O–H, parting": 0.98, "H–Cl, forming": 2.21, "Mo–O, forming": 2.03}, "barrier_eV": {"r²SCAN+rVV10": 0.5, "rev-vdW-DF2": 0.51, "optB88-vdW": 0.52, "HSE06-D3(BJ)": 0.56, "ωB97M-V": 0.54, "spread": "0.06 eV (12%)"}, "top_eV": {"rev-vdW-DF2": -1.71, "optB88-vdW": -1.86, "HSE06-D3(BJ)": -2.33, "ωB97M-V": -2.15}, "reaction_energy_with_the_by_product_in_the_gas_eV": {"r²SCAN+rVV10": -1.97, "rev-vdW-DF2": -1.67, "optB88-vdW": -1.77, "HSE06-D3(BJ)": -2.13, "ωB97M-V": -1.94, "spread": "0.46 eV (23%)"}, "desorption_barrier_of_the_by_product_eV": {"r²SCAN+rVV10": 0.67, "rev-vdW-DF2": 0.58, "optB88-vdW": 0.64, "HSE06-D3(BJ)": 0.68, "ωB97M-V": 0.59, "spread": "0.10 eV (15%)"}, "vibrations": "calculated", "log10_prefactor_per_second_at_400_C": 12.3, "notes_on_the_results": {"doubts": ["One of its bonds parts where no saddle was located, so its saddle is that of another stage."]}}, "log10_rate_of_the_fastest_reaction_per_site_per_second": {"r²SCAN+rVV10": [4.2, 4.2, 4.1], "rev-vdW-DF2": [4.2, 4.2, 4.1], "optB88-vdW": [4.2, 4.2, 4.1], "HSE06-D3(BJ)": [4.2, 4.2, 4.1], "ωB97M-V": [4.2, 4.2, 4.1], "spread": [0.0, 0.0, 0.0]}, "other_reactions": [{"equation": "MoO₂Cl₂ → MoO₂Cl* + Cl*", "notes_on_the_results": {"doubts": ["At 400 °C its product mostly falls back."]}}, {"equation": "O–H* + MoO₂Cl₂ → O–MoOCl₂(OH)*", "r²SCAN+rVV10": {"top_eV": -1.47}, "notes_on_the_results": {"doubts": ["At 400 °C its product mostly falls back."]}}], "notes_on_the_results": {"doubts": ["The face has rearranged under the bound molecule, in that 1 of its Zr–O bonds parted. The binding includes that, and no barrier to it was searched for."]}}}, "inhibitor_on_the_clean_surfaces": {"Mo(110)": {"cell": "1.12 nm², 64 atoms before the gas, 3×3 k-points and 540 eV", "doubts": ["Some of these results are doubtful; see the notes after them."], "whole_molecule": {"held_by": "1 bond between its C and the face's Mo and 4 bonds between its O and the face's Mo", "shortest_distances_Å": {"its C to the face's Mo": 2.16, "its O to the face's Mo": 2.13}, "its_most_stretched_bond": "C–O, by 20%", "bader_charge_of_the_bound_molecule_e": -1.01, "binding_energy_eV": {"r²SCAN+rVV10": -1.94, "rev-vdW-DF2": -1.69, "optB88-vdW": -1.72, "spread": "0.25 eV (13%)"}, "vibrations": "calculated", "desorption": {"log10_prefactor_per_second_at_400_C": 18.4, "log10_rate_constant_per_second": {"r²SCAN+rVV10": [0.3, 4.4, 6.9], "rev-vdW-DF2": [2.8, 6.3, 8.5], "optB88-vdW": [2.5, 6.1, 8.3], "spread": [2.5, 1.9, 1.6]}}}, "fastest_reaction_by_r²SCAN+rVV10_at_400_C": {"equation": "AcOH → C₂H₃O* + O* + H*, in which further bonds part too", "sort": "scission of its O–H bond", "lengths_at_its_top_Å": {"O–H, parting": 1.26}, "bader_charge_of_the_gas's_atoms_at_its_end_e": -2.68, "barrier_eV": {"r²SCAN+rVV10": 0.53, "rev-vdW-DF2": 0.48, "optB88-vdW": 0.53, "spread": "0.05 eV (9%)"}, "top_eV": {"r²SCAN+rVV10": -1.41, "rev-vdW-DF2": -1.21, "optB88-vdW": -1.19, "spread": "0.22 eV (16%)"}, "reaction_energy_eV": {"r²SCAN+rVV10": -4.46, "rev-vdW-DF2": -4.04, "optB88-vdW": -4.04, "spread": "0.42 eV (9%)"}, "vibrations": "calculated", "log10_prefactor_per_second_at_400_C": 13.2, "notes_on_the_results": {"doubts": ["Bonds other than its own changed too, and the energies include that."]}}, "log10_rate_of_the_fastest_reaction_per_site_per_second": {"r²SCAN+rVV10": [5.5], "rev-vdW-DF2": [5.5], "optB88-vdW": [5.5]}, "other_reactions": [{"equation": "AcOH → C₂H₃O₂* + H*, by C–H scission", "doubts": ["Some of these results are doubtful; see the notes after them."], "r²SCAN+rVV10": {"reaction_energy_eV": -2.2}, "notes_on_the_results": {"doubts": ["Its reaction energy is that of a lower form of the product, to which no way was calculated."]}}], "notes_on_the_results": {"doubts": ["The bound molecule has a bond far longer than in the gas (C–O, by 20%), so it's only loosely called whole."]}}, "ZrO₂": {"cell": "1.33 nm², 126 atoms before the gas, 1×1 k-points and 540 eV", "doubts": ["Some of these results are doubtful; see the notes after them."], "whole_molecule": {"held_by": "1 bond between its O and the face's Zr and 1 hydrogen bond between its H and the face's O", "shortest_distances_Å": {"its O to the face's Zr": 2.22, "its H to the face's O": 1.36}, "its_most_stretched_bond": "O–H, by 13%", "bader_charge_of_the_bound_molecule_e": -0.03, "binding_energy_eV": {"r²SCAN+rVV10": -1.53, "rev-vdW-DF2": -1.36, "optB88-vdW": -1.48, "HSE06-D3(BJ)": -1.56, "ωB97M-V": -1.49, "spread": "0.20 eV (13%)"}, "vibrations": "calculated", "desorption": {"log10_prefactor_per_second_at_400_C": 16.8, "log10_rate_constant_per_second": {"r²SCAN+rVV10": [2.6, 5.8, 7.8], "rev-vdW-DF2": [4.2, 7.1, 8.8], "optB88-vdW": [3.2, 6.2, 8.2], "HSE06-D3(BJ)": [2.3, 5.6, 7.6], "ωB97M-V": [3.1, 6.2, 8.1], "spread": [1.9, 1.5, 1.2]}}}, "fastest_reaction_by_r²SCAN+rVV10_at_400_C": {"equation": "OH* + AcOH → OAc* + H₂O", "doubts": ["Some of these results are doubtful; see the notes after them."], "sort": "condensation of its O–H with the face's O–H group", "reaction_energy_with_the_by_product_in_the_gas_eV": {"r²SCAN+rVV10": -1.11, "rev-vdW-DF2": -1.0, "optB88-vdW": -1.07, "HSE06-D3(BJ)": -1.2, "ωB97M-V": -1.16, "spread": "0.20 eV (18%)"}, "desorption_barrier_of_the_by_product_eV": {"r²SCAN+rVV10": 0.59, "rev-vdW-DF2": 0.48, "optB88-vdW": 0.52, "HSE06-D3(BJ)": 0.47, "ωB97M-V": 0.52, "spread": "0.12 eV (20%)"}, "vibrations": "calculated", "notes_on_the_results": {"doubts": ["No barrier was found on the path to its product, so its rate is an upper limit."]}}, "log10_rate_of_the_fastest_reaction_per_site_per_second": {"r²SCAN+rVV10": [5.5], "rev-vdW-DF2": [5.5], "optB88-vdW": [5.5], "HSE06-D3(BJ)": [5.5], "ωB97M-V": [5.5]}, "other_reactions": [{"equation": "AcOH → OAc* + H*, by O–H scission", "r²SCAN+rVV10": {"reaction_energy_eV": -1.54}, "notes_on_the_results": {"doubts": ["No barrier was found.", "At 400 °C its product mostly falls back."]}}], "notes_on_the_results": {"doubts": ["The face has rearranged under the bound molecule, in that 1 of its Zr–O bonds parted. The binding includes that, and no barrier to it was searched for."]}}}, "inhibitor_layers": {"Mo(110)": {"form": "a layer of C₂H₃O and O from AcOH, held by C–Mo and O–Mo bonds (AcOH → C₂H₃O* + O* + ½ H₂)", "doubts": ["Some of these results are doubtful; see the notes after them."], "molecules_in_the_cell": 6, "molecules_per_nm2": 3.9, "height_Å": 3.7, "bonds_to_the_face_of_its_largest_fragment": {"C–Mo": {"for_each_molecule": 2.8, "mean_Å": 2.27}, "O–Mo": {"for_each_molecule": 2.7, "mean_Å": 2.21}}, "share_of_the_face_hidden_from_above": 0.85, "widest_opening_from_above_Å": 1.7, "widest_opening_with_one_missing_Å": 2.7, "energy_of_adding_the_first_eV": {"r²SCAN+rVV10": -3.98, "rev-vdW-DF2": -3.7, "optB88-vdW": -3.73, "spread": "0.28 eV (7%)"}, "loss_by_heat": {"equation": "C₂H₃O* → CH₃* + CO*", "doubts": ["An acid's layer on a metal may also decompose by C–O or C–H scission, which wasn't searched, and so may go far sooner than this.", "Some of these results are doubtful; see the notes after them."], "vibrations": "calculated and estimated", "notes_on_the_results": {"doubts": ["By r²SCAN+rVV10 at 400 °C its product mostly falls back, so its rate of crossing is an upper limit on its decomposing by this path.", "In C₂H₃O* → CH₃* + CO* nothing was followed to the gas. Its products lie where the path ended, which may be far above their lowest places. So the molecule may decompose nearly as fast as it crosses that top."]}}, "loss_by_H₂": {"equation": "C₂H₃O* + H₂ → C₂H₄O + H*", "doubts": ["Some of these results are doubtful; see the notes after them."], "vibrations": "calculated", "notes_on_the_results": {"doubts": ["The layer is crowded, in that its weakest molecule gains 1.1 eV less than a lone one in r²SCAN+rVV10. Any one molecule's loss can relieve that, so a fast loss may only thin the layer."]}}, "notes_on_the_results": {"doubts": ["A lone molecule's first product reacted further as DFT relaxed it, and the layer is of what it became. In a crowded layer that might not happen."]}}, "ZrO₂": {"form": "a layer of C₂H₃O₂ from AcOH, held by O–Zr bonds, in place of some of the face's OH (AcOH + OH* → C₂H₃O₂* + H₂O)", "molecules_in_the_cell": 6, "molecules_per_nm2": 4.5, "height_Å": 3.0, "bonds_to_the_face": {"O–Zr": {"for_each_molecule": 2.5, "mean_Å": 2.29}, "C–Zr": {"for_each_molecule": 0.2, "mean_Å": 2.72}}, "share_of_the_face_hidden_from_above": 0.72, "widest_opening_from_above_Å": 3.2, "widest_opening_with_one_missing_Å": 4.3, "energy_of_adding_the_first_eV": {"r²SCAN+rVV10": -1.11, "rev-vdW-DF2": -1.0, "optB88-vdW": -1.07, "HSE06-D3(BJ)": -1.19, "ωB97M-V": -1.16, "spread": "0.19 eV (17%)"}, "loss_by_H₂": {"equation": "C₂H₃O₂* + H₂ → AcOH + H*", "doubts": ["Where a top has no imaginary vibration, its softest one is taken as the reaction's.", "Some of these results are doubtful; see the notes after them."], "note": "In r²SCAN+rVV10 its top is crossed far faster than this, and the rate is set by the escape of what leaves.", "reaction_energy_with_the_by_product_adsorbed_eV": {"r²SCAN+rVV10": 0.94, "rev-vdW-DF2": 0.92, "optB88-vdW": 0.96, "HSE06-D3(BJ)": 0.81, "ωB97M-V": 1.04, "spread": "0.23 eV (24%)"}, "vibrations": "calculated", "notes_on_the_results": {"doubts": ["Its top has no imaginary vibration among the atoms that were moved, so it's very flat, or needs more of the face to move.", "The layer is crowded, in that its weakest molecule gains 0.8 eV less than a lone one in r²SCAN+rVV10. Any one molecule's loss can relieve that, so a fast loss may only thin the layer."]}}}}, "precursor_on_a_full_layer": {"Mo(110)": {"note": "These take the layer as given, though r²SCAN+rVV10 doesn't show it to stay at 250 or 400 or 550 °C.", "cell": "1.54 nm², with 130 atoms in the slab and its layer, 2×2 k-points and a cutoff of 540 eV", "whole_molecule": {"held_by": "bonding of its Mo to the face's Mo, bonding of its O to the face's Mo and bonding of its Mo to an inhibitor's O", "shortest_distances_Å": {"its O to the face's Mo": 2.07, "its Mo to the face's Mo": 2.7}, "height_of_its_Mo_above_the_undisturbed_layer's_highest_heavy_atom_Å": -0.4, "bader_charge_of_the_bound_molecule_e": -0.82, "binding_energy_eV": {"r²SCAN+rVV10": -2.13, "rev-vdW-DF2": -1.71, "optB88-vdW": -1.89, "spread": "0.42 eV (20%)"}, "vibrations": "estimated", "desorption": {"log10_prefactor_per_second_at_400_C": 18.2, "log10_rate_constant_per_second": {"r²SCAN+rVV10": [-1.3, 3.0, 5.8], "rev-vdW-DF2": [2.8, 6.3, 8.4], "optB88-vdW": [1.0, 4.9, 7.3], "spread": [4.1, 3.3, 2.6]}}}, "fastest_reaction_by_r²SCAN+rVV10_at_400_C": {"equation": "MoO₂Cl₂ → MoOCl₂* + O*", "doubts": ["Some of these results are doubtful; see the notes after them."], "sort": "scission of its Mo–O bond", "lengths_at_its_top_Å": {"Mo–O, parting": 3.12}, "barrier_eV": {"r²SCAN+rVV10": 0.09, "rev-vdW-DF2": 0.11, "optB88-vdW": 0.07, "spread": "0.04 eV"}, "top_eV": {"r²SCAN+rVV10": -2.05, "rev-vdW-DF2": -1.59, "optB88-vdW": -1.82, "spread": "0.46 eV (22%)"}, "reaction_energy_eV": {"r²SCAN+rVV10": -2.68, "rev-vdW-DF2": -2.15, "optB88-vdW": -2.37, "spread": "0.53 eV (20%)"}, "vibrations": "estimated", "log10_prefactor_per_second_at_400_C": 13.2, "notes_on_the_results": {"doubts": ["The single point of the reaction's top lies 0.25 eV below the run that made its structure, so the two are probably in different electronic states."]}}, "log10_rate_of_the_fastest_reaction_per_site_per_second": {"r²SCAN+rVV10": [4.2, 3.8, 1.7], "rev-vdW-DF2": [3.9, 1.2, -1.6], "optB88-vdW": [4.1, 2.8, -0.2], "spread": [0.3, 2.6, 3.3]}, "other_reactions": [{"equation": "MoO₂Cl₂ → MoO₂Cl* + Cl*", "doubts": ["Some of these results are doubtful; see the notes after them."], "r²SCAN+rVV10": {"reaction_energy_eV": -1.71}, "notes_on_the_results": {"doubts": ["No barrier was found.", "At 400 °C its product mostly falls back.", "That nothing hinders its way from the gas is the learned potential's finding alone.", "Its product is a lower form that another search met, perhaps at another place, and no path to that form was searched."]}}, {"equation": "[O]* + MoO₂Cl₂ → Cl* + [O]MoO₂Cl*, where the inhibitor's group is in square brackets", "doubts": ["What leaves is a radical, with one unpaired electron.", "Some of these results are doubtful; see the notes after them."], "r²SCAN+rVV10": {"top_eV": -0.8, "reaction_energy_eV": -1.59}, "notes_on_the_results": {"doubts": ["At 400 °C its product mostly falls back.", "Its saddle wasn't followed down to the reactants and the products.", "The surface without what leaves was built afresh from the undisturbed layer, which gave a lower form than the search's own. No path to that form was searched."]}}, {"equation": "MoO₂Cl₂ → its products* (Mo–Cl parted)", "doubts": ["Some of these results are doubtful; see the notes after them."], "r²SCAN+rVV10": {"reaction_energy_eV": -1.71}, "notes_on_the_results": {"doubts": ["No barrier was found.", "At 400 °C its product mostly falls back.", "That nothing hinders its way from the gas is the learned potential's finding alone."]}}]}, "ZrO₂": {"cell": "1.33 nm², with 156 atoms in the slab and its layer, 1×1 k-points and a cutoff of 540 eV", "doubts": ["Some of these results are doubtful; see the notes after them."], "whole_molecule": {"held_by": "bonding of its Mo to the face's O, bonding of its Cl to the face's Zr and bonding of its O to the face's Zr", "shortest_distances_Å": {"its O to the face's Zr": 2.34, "its Cl to the face's Zr": 2.65, "its Mo to the face's O": 1.94}, "height_of_its_Mo_above_the_undisturbed_layer's_highest_heavy_atom_Å": -1.3, "bader_charge_of_the_bound_molecule_e": -0.27, "binding_energy_eV": {"r²SCAN+rVV10": -1.9, "rev-vdW-DF2": -1.36, "optB88-vdW": -1.61, "HSE06-D3(BJ)": -2.0, "ωB97M-V": -2.04, "spread": "0.68 eV (36%)"}, "vibrations": "estimated", "desorption": {"log10_prefactor_per_second_at_400_C": 18.7, "log10_rate_constant_per_second": {"r²SCAN+rVV10": [1.0, 4.9, 7.4], "rev-vdW-DF2": [6.2, 9.0, 10.8], "optB88-vdW": [3.7, 7.1, 9.2], "HSE06-D3(BJ)": [0.1, 4.2, 6.8], "ωB97M-V": [-0.3, 3.9, 6.6], "spread": [6.5, 5.1, 4.2]}}}, "reactions": "The layer leaves no site for exchange of its Cl with the face's O–H. The clean face's reaction O–H* + MoO₂Cl₂ → O–MoOCl₂(OH)* wasn't searched here. The clean face's reaction MoO₂Cl₂ → MoO₂Cl* + Cl* wasn't searched here. The products of an attack at the O that anchors the inhibitor, with a ligand going to the face's Zr didn't keep their bonds as DFT relaxed them.", "notes_on_the_results": {"doubts": ["The search moved inhibitors by up to 2.5 Å across the face, and the energies include that. No barrier to those moves was calculated, so the layer may block more than this shows.", "Other bonds changed too, or an inhibitor was pushed up, and the energies include that.", "D3's coefficients for Mo switch near these structures, by a step of about 0.13 eV for each such atom, so HSE06-D3(BJ)'s values are less sure."]}}}, "precursor_on_a_layer_with_one_molecule_missing": {"Mo(110)": {"note": "These take the layer as given, though r²SCAN+rVV10 doesn't show it to stay at 250 or 400 or 550 °C.", "cell": "1.54 nm², with 123 atoms in the slab and its layer, 2×2 k-points and a cutoff of 540 eV", "not_searched": ["No further reaction was searched, since in the learned potential the precursor reacts freely with the face itself."], "whole_molecule": {"held_by": "bonding of its Mo to the face's Mo, bonding of its O to the face's Mo and bonding of its Cl to the face's Mo", "shortest_distances_Å": {"its O to the face's Mo": 2.14, "its Mo to the face's Mo": 2.8}, "height_of_its_Mo_above_the_undisturbed_layer's_highest_heavy_atom_Å": -0.6, "bader_charge_of_the_bound_molecule_e": -1.23, "binding_energy_eV": {"r²SCAN+rVV10": -2.67, "rev-vdW-DF2": -2.25, "optB88-vdW": -2.3, "spread": "0.42 eV (16%)"}, "vibrations": "estimated", "desorption": {"log10_prefactor_per_second_at_400_C": 18.2, "log10_rate_constant_per_second": {"r²SCAN+rVV10": [-6.5, -1.0, 2.5], "rev-vdW-DF2": [-2.5, 2.2, 5.1], "optB88-vdW": [-2.9, 1.8, 4.8], "spread": [4.0, 3.2, 2.6]}}}, "fastest_reaction_by_r²SCAN+rVV10_at_400_C": {"equation": "MoO₂Cl₂ → its products* (Mo–O parted)", "doubts": ["Some of these results are doubtful; see the notes after them."], "sort": "the reaction of a pose as DFT relaxed it", "vibrations": "estimated", "notes_on_the_results": {"doubts": ["No barrier was found on the path to its product, so its rate is an upper limit.", "That nothing hinders its way from the gas is the learned potential's finding alone."]}}, "log10_rate_of_the_fastest_reaction_per_site_per_second": {"r²SCAN+rVV10": [4.2, 4.2, 3.6], "rev-vdW-DF2": [4.2, 4.0, 2.6], "optB88-vdW": [4.2, 4.1, 3.0], "spread": [0.0, 0.2, 1.0]}, "other_reactions": [{"equation": "MoO₂Cl₂ → MoO₂Cl* + Cl*"}]}, "ZrO₂": {"cell": "1.33 nm², with 151 atoms in the slab and its layer, 1×1 k-points and a cutoff of 540 eV", "doubts": ["Some of these results are doubtful; see the notes after them."], "not_searched": ["The clean face's reaction O–H* + MoO₂Cl₂ → O–MoOCl₂(OH)* wasn't searched here.", "The clean face's reaction MoO₂Cl₂ → MoO₂Cl* + Cl* wasn't searched here."], "whole_molecule": {"held_by": "bonding of its Mo to the face's O, bonding of its Cl to the face's Zr, bonding of its O to the face's Zr and hydrogen bonding of its O to the face's H", "shortest_distances_Å": {"its O to the face's Zr": 2.52, "its Cl to the face's Zr": 2.67, "its Mo to the face's O": 1.96}, "height_of_its_Mo_above_the_undisturbed_layer's_highest_heavy_atom_Å": -1.4, "bader_charge_of_the_bound_molecule_e": -0.29, "binding_energy_eV": {"r²SCAN+rVV10": -2.14, "rev-vdW-DF2": -1.66, "optB88-vdW": -1.91, "HSE06-D3(BJ)": -2.14, "ωB97M-V": -2.24, "spread": "0.58 eV (27%)"}, "vibrations": "estimated", "desorption": {"log10_prefactor_per_second_at_400_C": 18.6, "log10_rate_constant_per_second": {"r²SCAN+rVV10": [-1.7, 2.8, 5.7], "rev-vdW-DF2": [2.9, 6.4, 8.6], "optB88-vdW": [0.5, 4.6, 7.1], "HSE06-D3(BJ)": [-1.7, 2.9, 5.7], "ωB97M-V": [-2.6, 2.1, 5.1], "spread": [5.5, 4.3, 3.5]}}}, "fastest_reaction_by_r²SCAN+rVV10_at_400_C": {"equation": "O–H* + MoO₂Cl₂ → O–MoO₂Cl* + HCl", "sort": "exchange of its Cl with the face's O–H", "lengths_at_its_top_Å": {"O–H, parting": 1.02, "H–Cl, forming": 1.84, "Mo–O, forming": 2.19}, "barrier_eV": {"r²SCAN+rVV10": 1.33, "rev-vdW-DF2": 1.19, "optB88-vdW": 1.18, "HSE06-D3(BJ)": 1.17, "ωB97M-V": 1.33, "spread": "0.16 eV (12%)"}, "top_eV": {"r²SCAN+rVV10": -0.81, "rev-vdW-DF2": -0.47, "optB88-vdW": -0.73, "HSE06-D3(BJ)": -0.97, "ωB97M-V": -0.91, "spread": "0.50 eV (62%)"}, "reaction_energy_with_the_by_product_in_the_gas_eV": {"r²SCAN+rVV10": -0.84, "rev-vdW-DF2": -0.62, "optB88-vdW": -0.8, "HSE06-D3(BJ)": -1.06, "ωB97M-V": -0.98, "spread": "0.44 eV (52%)"}, "vibrations": "calculated and from the clean face and estimated", "log10_prefactor_per_second_at_400_C": 13.2, "notes_on_the_results": {"doubts": ["In DFT its products didn't keep the equation's bonds while they lay together on the surface, so only their energy apart is given."]}}, "log10_rate_of_the_fastest_reaction_per_site_per_second": {"r²SCAN+rVV10": [-0.2, 2.8, 3.1], "rev-vdW-DF2": [1.1, 1.6, 1.0], "optB88-vdW": [1.3, 3.3, 2.7], "HSE06-D3(BJ)": [1.4, 3.8, 3.8], "ωB97M-V": [-0.1, 2.8, 3.6], "spread": [1.6, 2.2, 2.8]}, "notes_on_the_results": {"doubts": ["The search moved inhibitors by up to 2.4 Å across the face, and the energies include that. No barrier to those moves was calculated, so the layer may block more than this shows.", "Other bonds changed too, or an inhibitor was pushed up, and the energies include that.", "D3's coefficients for Mo switch near these structures, by a step of about 0.13 eV for each such atom, so HSE06-D3(BJ)'s values are less sure."]}}}, "run_times": {"about": "Measured hours of all the calculations that this pair draws on, most of which other records share. A card is a GPU.", "programs": ["dft", "dft", "PET-MAD-S 1.6.0", "simple-dftd3 1.7"], "r²SCAN+rVV10": {"core_hours": 1061.63}, "rev-vdW-DF2": {"core_hours": 158.21}, "optB88-vdW": {"core_hours": 148.9}, "HSE06-D3(BJ)": {"core_hours": 2.91, "card_hours": 0.21}, "ωB97M-V": {"core_hours": 7.32, "card_hours": 0.54}, "searches, and other runs": {"core_hours": 501.9, "card_hours": 0.27}}}